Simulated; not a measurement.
{"series": "ZrO2 with 1 Sc on cation sites and 1 X on cation sites, in a cell of 32 formula units, stress-free", "what_changes": "the element X", "about": "These values are gathered from the members' own records, and the series may have further members that aren't given here. A pair of members is compared in the methods that have both. The methods disagree on it if two put it in opposite orders, each by more than any stated margin, and it's otherwise too close to tell if one is within that margin. Signs are counted likewise. A percentage is null where the mean size is within the margin. Agreement between methods doesn't show that they're right.", "quantities": [{"quantity": "the monoclinic (P2₁/c) phase's energy over the polar phase's, in meV per formula unit", "methods_and_checks": ["DFT, from structures that the learned potential PET-MAD proposed. Each semilocal functional has its own relaxations, and any other method is a single point on those of r²SCAN+rVV10. The nearest checks against measurements follow, for r²SCAN+rVV10. The tetragonal phase's energy over the monoclinic's at 0 K, against the heats of that change in hot HfO2 and ZrO2: 28% too high on 2 values (mark 30%); the change is 98% off. This missed our marks. Whether the dopants with which one lab found a high remanent polarisation (Y, La, Sr, Ba, Nd, Sm and Er) favour polar over monoclinic HfO2, at 6.25%, more than those with a low one (Al, Ga, In, Mg, Co and Ni): 42 of 42 pairs go the right way. This met our marks. The order within either group wasn't tested. Which way HfO2's phases move with more Y, Sr, Ba, Mg or Ce, against experiment: 5 of 6 go the right way. This met our marks. The wrong one is Mg's."], "members": [{"member": "Nb", "r²SCAN+rVV10": -35.1, "r²SCAN": -51.0, "PBEsol": -53.4, "LDA": -40.5, "HSE06": -62.5}, {"member": "Ta", "r²SCAN+rVV10": -35.2, "r²SCAN": -51.3, "PBEsol": -53.6, "LDA": -40.6, "HSE06": -63.5}, {"member": "V", "r²SCAN+rVV10": -30.2, "r²SCAN": -45.6, "PBEsol": -48.8, "LDA": -38.0, "HSE06": -57.7}], "agreement": {"margin": 2.0, "all methods": {"on_each_member's_sign": {"agree": 3, "disagree": 0}, "on_each_pair's_order": {"agree": 2, "disagree": 0, "too_close_to_tell": 1}}, "r²SCAN against r²SCAN+rVV10": {"on_each_member's_sign": {"agree": 3, "disagree": 0}, "on_each_pair's_order": {"agree": 2, "disagree": 0, "too_close_to_tell": 1}, "mean_difference": -15.8, "mean_absolute_difference_as_percent_of_the_mean_size": 47.2, "mean_absolute_difference_in_changes_between_members_as_percent_of_their_mean_size": 14.0}, "PBEsol against r²SCAN+rVV10": {"on_each_member's_sign": {"agree": 3, "disagree": 0}, "on_each_pair's_order": {"agree": 2, "disagree": 0, "too_close_to_tell": 1}, "mean_difference": -18.4, "mean_absolute_difference_as_percent_of_the_mean_size": 55.0, "mean_absolute_difference_in_changes_between_members_as_percent_of_their_mean_size": 6.0}, "LDA against r²SCAN+rVV10": {"on_each_member's_sign": {"agree": 3, "disagree": 0}, "on_each_pair's_order": {"agree": 2, "disagree": 0, "too_close_to_tell": 1}, "mean_difference": -6.2, "mean_absolute_difference_as_percent_of_the_mean_size": 18.5, "mean_absolute_difference_in_changes_between_members_as_percent_of_their_mean_size": 48.0}, "HSE06 against r²SCAN+rVV10": {"on_each_member's_sign": {"agree": 3, "disagree": 0}, "on_each_pair's_order": {"agree": 2, "disagree": 0, "too_close_to_tell": 1}, "mean_difference": -27.7, "mean_absolute_difference_as_percent_of_the_mean_size": 82.8, "mean_absolute_difference_in_changes_between_members_as_percent_of_their_mean_size": 18.0}}}, {"quantity": "the tetragonal (P4₂/nmc) phase's energy over the polar phase's, in meV per formula unit", "methods_and_checks": ["DFT, from structures that the learned potential PET-MAD proposed. Each semilocal functional has its own relaxations, and any other method is a single point on those of r²SCAN+rVV10. The nearest checks against measurements follow, for r²SCAN+rVV10. The tetragonal phase's energy over the monoclinic's at 0 K, against the heats of that change in hot HfO2 and ZrO2: 28% too high on 2 values (mark 30%); the change is 98% off. This missed our marks. Whether the dopants with which one lab found a high remanent polarisation (Y, La, Sr, Ba, Nd, Sm and Er) favour polar over monoclinic HfO2, at 6.25%, more than those with a low one (Al, Ga, In, Mg, Co and Ni): 42 of 42 pairs go the right way. This met our marks. The order within either group wasn't tested. Which way HfO2's phases move with more Y, Sr, Ba, Mg or Ce, against experiment: 5 of 6 go the right way. This met our marks. The wrong one is Mg's."], "members": [{"member": "Nb", "r²SCAN+rVV10": 25.7, "r²SCAN": 28.6, "PBEsol": 25.6, "LDA": 11.4, "HSE06": 29.6}, {"member": "Ta", "r²SCAN+rVV10": 29.5, "r²SCAN": 32.4, "PBEsol": 28.9, "LDA": 14.4, "HSE06": 33.9}, {"member": "V", "r²SCAN+rVV10": 1.5, "r²SCAN": 5.9, "PBEsol": 3.2, "LDA": -12.6, "HSE06": 5.2}], "agreement": {"margin": 2.0, "all methods": {"on_each_member's_sign": {"agree": 2, "disagree": 1}, "on_each_pair's_order": {"agree": 3, "disagree": 0}}, "r²SCAN against r²SCAN+rVV10": {"on_each_member's_sign": {"agree": 2, "disagree": 0, "too_close_to_tell": 1}, "on_each_pair's_order": {"agree": 3, "disagree": 0}, "mean_difference": 3.4, "mean_absolute_difference_as_percent_of_the_mean_size": 18.0, "mean_absolute_difference_in_changes_between_members_as_percent_of_their_mean_size": 5.4}, "PBEsol against r²SCAN+rVV10": {"on_each_member's_sign": {"agree": 2, "disagree": 0, "too_close_to_tell": 1}, "on_each_pair's_order": {"agree": 3, "disagree": 0}, "mean_difference": 0.333, "mean_absolute_difference_as_percent_of_the_mean_size": 4.2, "mean_absolute_difference_in_changes_between_members_as_percent_of_their_mean_size": 8.2}, "LDA against r²SCAN+rVV10": {"on_each_member's_sign": {"agree": 2, "disagree": 0, "too_close_to_tell": 1}, "on_each_pair's_order": {"agree": 3, "disagree": 0}, "mean_difference": -14.5, "mean_absolute_difference_as_percent_of_the_mean_size": 76.7, "mean_absolute_difference_in_changes_between_members_as_percent_of_their_mean_size": 3.6}, "HSE06 against r²SCAN+rVV10": {"on_each_member's_sign": {"agree": 2, "disagree": 0, "too_close_to_tell": 1}, "on_each_pair's_order": {"agree": 3, "disagree": 0}, "mean_difference": 4.0, "mean_absolute_difference_as_percent_of_the_mean_size": 21.2, "mean_absolute_difference_in_changes_between_members_as_percent_of_their_mean_size": 2.5}}}, {"quantity": "the polar phase's gap, in eV", "methods_and_checks": ["DFT, from structures that the learned potential PET-MAD proposed. Each semilocal functional has its own relaxations, and any other method is a single point on those of r²SCAN+rVV10. The gap counts a defect's level. The nearest checks against measurements follow. The HSE06 gap, against a film of Hf0.5Zr0.5O2: 6% too high on 1 value (mark 10%). This met our marks."], "members": [{"member": "Nb", "r²SCAN+rVV10": 3.56, "r²SCAN": 3.57, "PBEsol": 3.14, "LDA": 3.15, "HSE06": 4.65}, {"member": "Ta", "r²SCAN+rVV10": 4.14, "r²SCAN": 4.15, "PBEsol": 3.63, "LDA": 3.63, "HSE06": 5.25}, {"member": "V", "r²SCAN+rVV10": 2.03, "r²SCAN": 2.11, "PBEsol": 1.74, "LDA": 1.68, "HSE06": 3.19}], "agreement": {"margin": 0.03, "all methods": {"on_each_member's_sign": {"agree": 3, "disagree": 0}, "on_each_pair's_order": {"agree": 3, "disagree": 0}}, "r²SCAN against r²SCAN+rVV10": {"on_each_member's_sign": {"agree": 3, "disagree": 0}, "on_each_pair's_order": {"agree": 3, "disagree": 0}, "mean_difference": 0.0333, "mean_absolute_difference_as_percent_of_the_mean_size": 1.0, "mean_absolute_difference_in_changes_between_members_as_percent_of_their_mean_size": 3.3}, "PBEsol against r²SCAN+rVV10": {"on_each_member's_sign": {"agree": 3, "disagree": 0}, "on_each_pair's_order": {"agree": 3, "disagree": 0}, "mean_difference": -0.407, "mean_absolute_difference_as_percent_of_the_mean_size": 12.5, "mean_absolute_difference_in_changes_between_members_as_percent_of_their_mean_size": 10.4}, "LDA against r²SCAN+rVV10": {"on_each_member's_sign": {"agree": 3, "disagree": 0}, "on_each_pair's_order": {"agree": 3, "disagree": 0}, "mean_difference": -0.423, "mean_absolute_difference_as_percent_of_the_mean_size": 13.1, "mean_absolute_difference_in_changes_between_members_as_percent_of_their_mean_size": 7.6}, "HSE06 against r²SCAN+rVV10": {"on_each_member's_sign": {"agree": 3, "disagree": 0}, "on_each_pair's_order": {"agree": 3, "disagree": 0}, "mean_difference": 1.12, "mean_absolute_difference_as_percent_of_the_mean_size": 34.5, "mean_absolute_difference_in_changes_between_members_as_percent_of_their_mean_size": 3.3}}}, {"quantity": "the barrier to uniform reversal by the tetragonal structure, in meV per formula unit", "methods_and_checks": ["DFT, from structures that the learned potential PET-MAD proposed. Each semilocal functional has its own relaxations, and any other method is a single point on those of r²SCAN+rVV10. A barrier is its top over the starting state, so it leaves out the larger climb from any lower structure on the way. Barriers have no measured values. The nearest checks against measurements follow, for r²SCAN+rVV10. The steepest slope of a uniform reversal's energy against its polarisation, on the route where it's least, against the coercive fields along c of (111) HfO2 films with Ce, Y or Zr: 7.7 times as large on 5 values (mark 50%). This missed our marks. Films switch by nuclei and moving walls."], "members": [{"member": "Nb", "r²SCAN+rVV10": 40.7, "r²SCAN": 38.8, "PBEsol": 40.5, "LDA": 39.1, "HSE06": 38.8}, {"member": "Ta", "r²SCAN+rVV10": 43.0, "r²SCAN": 41.4, "PBEsol": 42.4, "LDA": 40.4, "HSE06": 41.7}, {"member": "V", "note": "Its own record lists a doubt. The free path reaches the same state as the route by the tetragonal structure over a lower top whose rows are also in step, so that band's barrier may be only an upper bound. The rest of the free path needn't be uniform, though.", "r²SCAN": 24.3, "PBEsol": 27.2, "LDA": 27.4, "HSE06": 23.8}]}, {"quantity": "the barrier to uniform reversal across the cation planes, in meV per formula unit", "methods_and_checks": ["DFT, from structures that the learned potential PET-MAD proposed. Each semilocal functional has its own relaxations, and any other method is a single point on those of r²SCAN+rVV10. A barrier is its top over the starting state, so it leaves out the larger climb from any lower structure on the way. Barriers have no measured values. The nearest checks against measurements follow, for r²SCAN+rVV10. The steepest slope of a uniform reversal's energy against its polarisation, on the route where it's least, against the coercive fields along c of (111) HfO2 films with Ce, Y or Zr: 7.7 times as large on 5 values (mark 50%). This missed our marks. Films switch by nuclei and moving walls."], "members": [{"member": "Nb", "r²SCAN+rVV10": 127.8, "r²SCAN": 140.6, "PBEsol": 133.1, "LDA": 129.4, "HSE06": 161.6}, {"member": "Ta", "r²SCAN+rVV10": 129.9, "r²SCAN": 142.7, "PBEsol": 135.2, "LDA": 131.4, "HSE06": 163.8}, {"member": "V", "r²SCAN+rVV10": 124.9, "r²SCAN": 140.3, "PBEsol": 128.7, "LDA": 121.5, "HSE06": 162.2}], "agreement": {"margin": 2.0, "all methods": {"on_each_member's_sign": {"agree": 3, "disagree": 0}, "on_each_pair's_order": {"agree": 0, "disagree": 0, "too_close_to_tell": 3}}, "r²SCAN against r²SCAN+rVV10": {"on_each_member's_sign": {"agree": 3, "disagree": 0}, "on_each_pair's_order": {"agree": 2, "disagree": 0, "too_close_to_tell": 1}, "mean_difference": 13.7, "mean_absolute_difference_as_percent_of_the_mean_size": 10.7, "mean_absolute_difference_in_changes_between_members_as_percent_of_their_mean_size": 52.0}, "PBEsol against r²SCAN+rVV10": {"on_each_member's_sign": {"agree": 3, "disagree": 0}, "on_each_pair's_order": {"agree": 3, "disagree": 0}, "mean_difference": 4.8, "mean_absolute_difference_as_percent_of_the_mean_size": 3.8, "mean_absolute_difference_in_changes_between_members_as_percent_of_their_mean_size": 30.0}, "LDA against r²SCAN+rVV10": {"on_each_member's_sign": {"agree": 3, "disagree": 0}, "on_each_pair's_order": {"agree": 2, "disagree": 0, "too_close_to_tell": 1}, "mean_difference": -0.1, "mean_absolute_difference_as_percent_of_the_mean_size": 1.7, "mean_absolute_difference_in_changes_between_members_as_percent_of_their_mean_size": 100.0}, "HSE06 against r²SCAN+rVV10": {"on_each_member's_sign": {"agree": 3, "disagree": 0}, "on_each_pair's_order": {"agree": 1, "disagree": 0, "too_close_to_tell": 2}, "mean_difference": 35.0, "mean_absolute_difference_as_percent_of_the_mean_size": 27.4, "mean_absolute_difference_in_changes_between_members_as_percent_of_their_mean_size": 70.0}}}, {"quantity": "the barrier on the lowest free path found, in meV per formula unit", "methods_and_checks": ["DFT, from structures that the learned potential PET-MAD proposed. Each semilocal functional has its own relaxations, and any other method is a single point on those of r²SCAN+rVV10. A barrier is its top over the starting state, so it leaves out the larger climb from any lower structure on the way. On a free path the rows of atoms needn't reverse in step, so its barrier depends on the cell's size. The main method is r²SCAN+rVV10. The other methods have only the saddle that is highest in the main one. Barriers have no measured values. The nearest checks against measurements follow, for r²SCAN+rVV10. The steepest slope of a uniform reversal's energy against its polarisation, on the route where it's least, against the coercive fields along c of (111) HfO2 films with Ce, Y or Zr: 7.7 times as large on 5 values (mark 50%). This missed our marks. Films switch by nuclei and moving walls."], "members": [{"member": "Nb", "r²SCAN+rVV10": 37.4, "r²SCAN": 36.4, "PBEsol": 36.7, "LDA": 32.7, "HSE06": 36.0}, {"member": "Ta", "r²SCAN+rVV10": 39.2, "r²SCAN": 38.5, "PBEsol": 38.2, "LDA": 33.8, "HSE06": 38.7}, {"member": "V", "note": "Its rows are in step at its top.", "r²SCAN+rVV10": 22.7, "r²SCAN": 21.7, "PBEsol": 22.8, "LDA": 20.7, "HSE06": 20.5}], "agreement": {"margin": 2.0, "all methods": {"on_each_member's_sign": {"agree": 3, "disagree": 0}, "on_each_pair's_order": {"agree": 2, "disagree": 0, "too_close_to_tell": 1}}, "r²SCAN against r²SCAN+rVV10": {"on_each_member's_sign": {"agree": 3, "disagree": 0}, "on_each_pair's_order": {"agree": 2, "disagree": 0, "too_close_to_tell": 1}, "mean_difference": -0.9, "mean_absolute_difference_as_percent_of_the_mean_size": 2.7, "mean_absolute_difference_in_changes_between_members_as_percent_of_their_mean_size": 1.8}, "PBEsol against r²SCAN+rVV10": {"on_each_member's_sign": {"agree": 3, "disagree": 0}, "on_each_pair's_order": {"agree": 2, "disagree": 0, "too_close_to_tell": 1}, "mean_difference": -0.533, "mean_absolute_difference_as_percent_of_the_mean_size": 1.8, "mean_absolute_difference_in_changes_between_members_as_percent_of_their_mean_size": 6.7}, "LDA against r²SCAN+rVV10": {"on_each_member's_sign": {"agree": 3, "disagree": 0}, "on_each_pair's_order": {"agree": 2, "disagree": 0, "too_close_to_tell": 1}, "mean_difference": -4.03, "mean_absolute_difference_as_percent_of_the_mean_size": 12.2, "mean_absolute_difference_in_changes_between_members_as_percent_of_their_mean_size": 20.6}, "HSE06 against r²SCAN+rVV10": {"on_each_member's_sign": {"agree": 3, "disagree": 0}, "on_each_pair's_order": {"agree": 2, "disagree": 0, "too_close_to_tell": 1}, "mean_difference": -1.37, "mean_absolute_difference_as_percent_of_the_mean_size": 4.1, "mean_absolute_difference_in_changes_between_members_as_percent_of_their_mean_size": 10.3}}}, {"quantity": "the polarisation that reverses by the tetragonal structure, in μC/cm²", "methods_and_checks": ["DFT, from structures that the learned potential PET-MAD proposed. Each semilocal functional has its own relaxations, and any other method is a single point on those of r²SCAN+rVV10. The nearest checks against measurements follow, for r²SCAN+rVV10. The polarisation by the tetragonal route, against spontaneous ones inferred from Y-doped HfO2 films: 12% off on 3 values (mark 20%). This met our marks. That polarisation, against √3 times the remanent one of (111) HfO2 films with Ce, Y or Zr: 2.1 times as large on 5 values (mark 20%); the changes are 46% off; 2 of 2 go the right way. This missed our marks. A remanent value counts only the part of a film that is polar and switches."], "members": [{"member": "Nb", "r²SCAN+rVV10": 53.7, "r²SCAN": 51.6, "PBEsol": 54.5, "LDA": 56.6}, {"member": "Ta", "r²SCAN+rVV10": 53.7, "r²SCAN": 51.6, "PBEsol": 54.5, "LDA": 56.5}, {"member": "V", "r²SCAN+rVV10": 48.9, "r²SCAN": 46.3, "PBEsol": 50.0, "LDA": 52.8}], "agreement": {"margin": 0.3, "all methods": {"on_each_member's_sign": {"agree": 3, "disagree": 0}, "on_each_pair's_order": {"agree": 2, "disagree": 0, "too_close_to_tell": 1}}, "r²SCAN against r²SCAN+rVV10": {"on_each_member's_sign": {"agree": 3, "disagree": 0}, "on_each_pair's_order": {"agree": 2, "disagree": 0, "too_close_to_tell": 1}, "mean_difference": -2.27, "mean_absolute_difference_as_percent_of_the_mean_size": 4.4, "mean_absolute_difference_in_changes_between_members_as_percent_of_their_mean_size": 10.4}, "PBEsol against r²SCAN+rVV10": {"on_each_member's_sign": {"agree": 3, "disagree": 0}, "on_each_pair's_order": {"agree": 2, "disagree": 0, "too_close_to_tell": 1}, "mean_difference": 0.9, "mean_absolute_difference_as_percent_of_the_mean_size": 1.7, "mean_absolute_difference_in_changes_between_members_as_percent_of_their_mean_size": 6.3}, "LDA against r²SCAN+rVV10": {"on_each_member's_sign": {"agree": 3, "disagree": 0}, "on_each_pair's_order": {"agree": 2, "disagree": 0, "too_close_to_tell": 1}, "mean_difference": 3.2, "mean_absolute_difference_as_percent_of_the_mean_size": 6.1, "mean_absolute_difference_in_changes_between_members_as_percent_of_their_mean_size": 22.9}}}, {"quantity": "the polarisation that reverses across the cation planes, in μC/cm²", "methods_and_checks": ["DFT, from structures that the learned potential PET-MAD proposed. Each semilocal functional has its own relaxations, and any other method is a single point on those of r²SCAN+rVV10. The nearest checks against measurements follow, for r²SCAN+rVV10. The polarisation by the tetragonal route, against spontaneous ones inferred from Y-doped HfO2 films: 12% off on 3 values (mark 20%). This met our marks. That polarisation, against √3 times the remanent one of (111) HfO2 films with Ce, Y or Zr: 2.1 times as large on 5 values (mark 20%); the changes are 46% off; 2 of 2 go the right way. This missed our marks. A remanent value counts only the part of a film that is polar and switches."], "members": [{"member": "Nb", "r²SCAN+rVV10": 66.8, "r²SCAN": 68.2, "PBEsol": 66.5, "LDA": 66.3}, {"member": "Ta", "r²SCAN+rVV10": 66.9, "r²SCAN": 68.3, "PBEsol": 66.6, "LDA": 66.4}, {"member": "V", "r²SCAN+rVV10": 71.2, "r²SCAN": 73.1, "PBEsol": 70.6, "LDA": 69.9}], "agreement": {"margin": 0.3, "all methods": {"on_each_member's_sign": {"agree": 3, "disagree": 0}, "on_each_pair's_order": {"agree": 2, "disagree": 0, "too_close_to_tell": 1}}, "r²SCAN against r²SCAN+rVV10": {"on_each_member's_sign": {"agree": 3, "disagree": 0}, "on_each_pair's_order": {"agree": 2, "disagree": 0, "too_close_to_tell": 1}, "mean_difference": 1.57, "mean_absolute_difference_as_percent_of_the_mean_size": 2.3, "mean_absolute_difference_in_changes_between_members_as_percent_of_their_mean_size": 11.4}, "PBEsol against r²SCAN+rVV10": {"on_each_member's_sign": {"agree": 3, "disagree": 0}, "on_each_pair's_order": {"agree": 2, "disagree": 0, "too_close_to_tell": 1}, "mean_difference": -0.4, "mean_absolute_difference_as_percent_of_the_mean_size": 0.6, "mean_absolute_difference_in_changes_between_members_as_percent_of_their_mean_size": 6.8}, "LDA against r²SCAN+rVV10": {"on_each_member's_sign": {"agree": 3, "disagree": 0}, "on_each_pair's_order": {"agree": 2, "disagree": 0, "too_close_to_tell": 1}, "mean_difference": -0.767, "mean_absolute_difference_as_percent_of_the_mean_size": 1.1, "mean_absolute_difference_in_changes_between_members_as_percent_of_their_mean_size": 18.2}}}]}